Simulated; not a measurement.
{"formula": "In7GaO12", "space_group": "C2/c", "property": "barrier to an ion's migration", "of": {"ion": "In", "charge": 3, "mechanism": "vacancy", "path": "the easiest"}, "method": {"name": "r²SCAN in a supercell, on paths from nudged elastic bands in the learned potential PET-MAD", "program": "The DFT code, with UPET 0.3.1 and ASE 3.30 for the paths"}, "notes": ["The barrier is the least energy, above the lowest form of one isolated vacancy, at which the hops that were found join into an endless path. The energy to make the vacancy, its binding to other defects, and zero-point motion are left out.", "The supercell has 80 atoms and repeats every 10.0 Å, with the crystal's lattice held. The vacancy is made by removing In³⁺, against a uniform background charge, so no polaron goes with it. A real vacancy may take a lower charge than that.", "The potential's own figures come from structures that the learned potential PET-MAD relaxed and DFT didn't. The potential was trained on r²SCAN, and has no notion of charge.", "Within one search, any second potential only recalculates the energies, with no atom moved, and its figures aren't given here.", "An element's sites are numbered in the order in which the structure lists them.", "The search follows a limited number of forms and hops, and can miss a lower path.", "Fixed settings of the search for hops, unless a run says otherwise: BFGS relaxes the defect's forms to 0.015 eV/Å or for 150 steps, whichever comes first. Each hop is first relaxed halfway along, in up to 5 of the roomiest ways past the atoms in between. Only hops that may bear on a barrier, and a few more, get a band, by one of those ways. Another way gets one only if its middle lies below that band's top, so a lower way can be missed. A band starts with 5 to 9 images between its ends, and has springs of 1 eV/Å² and the improved tangent. FIRE moves it to 0.3 eV/Å or for 25 steps, and then, with its top image climbing and looser limits for the others, to 0.04 eV/Å or for 80 steps. A band that passes a resting place is split there. A top image that hasn't settled is then moved on its own, by BFGS. A hop is given up if its ends relax to other places, if over 0.12 eV/Å is left on its top image, or if an atom jumps over 2.2 Å between images. In a larger cell BFGS relaxes each form and saddle to 0.01 eV/Å or for 110 steps, with a saddle kept from moving along its band. Any band still running 120 minutes into the search is stopped, and so is any relaxation at 180 minutes.", "Fixed settings of DFT's correction of a hop: it takes up to 10 quasi-Newton steps, which start from the potential's force constants and move no atom over 0.2 Å. They end once the next is predicted to change the energy by under 0.02 eV, or 0.06 after the last that is allowed, and that change is added. A saddle whose first forces reach 0.15 eV/Å (rms) is also tested by a step off it, if any step is left.", "The remaining notes are on the crystal's structure and ground state.", "The gap of an oxide of Zn, Cd, In or tetravalent Sn in r²SCAN is often half the real one."], "caution": "Some of these results are doubtful; see the notes after them.", "structure": {"cell": {"a": 14.171, "b": 10.045, "c": 10.043, "beta": 134.84}, "sites": [["In", "4a", 0, 0, 0], ["In", "4e", 0, 0.2204, 0.25], ["In", "4e", 0, 0.7093, 0.25], ["In", "8f", 0.2148, 0.2512, 0.7178], ["In", "8f", 0.2446, 0.4973, 0.5299], ["Ga", "4b", 0, 0.5, 0], ["O", "8f", 0.0841, 0.3729, 0.4545], ["O", "8f", 0.098, 0.1341, 0.7419], ["O", "8f", 0.1269, 0.3665, 0.0392], ["O", "8f", 0.1336, 0.4155, 0.7617], ["O", "8f", 0.1346, 0.1396, 0.2293], ["O", "8f", 0.1398, 0.0983, 0.5065]], "relaxed_in": "r²SCAN", "starting_structure": "an ordered model of a disordered alloy, made by putting other elements into a structure from the Materials Project or the Crystallography Open Database and relaxing it with the learned potential PET-OMat"}, "values": {"barrier_by_its_own_sites_alone_eV": 2.09, "path_crosses_the_crystal": "along c", "hops_calculated_in_DFT": [{"between": "In3 and In5", "length_Å": 3.27, "saddle_above_the_lowest_form_eV": 2.07}, {"between": "In5 and In2", "length_Å": 3.73, "saddle_above_the_lowest_form_eV": 2.08}, {"between": "In1 and In3", "length_Å": 3.85, "direction": "in the bc plane", "saddle_above_the_lowest_form_eV": 2.09}, {"between": "In1 and In5", "length_Å": 3.84, "saddle_above_the_lowest_form_eV": 2.19}, {"between": "In1 and In4", "length_Å": 3.8, "saddle_above_the_lowest_form_eV": 2.2}, {"between": "In3 and In4", "length_Å": 3.3, "saddle_above_the_lowest_form_eV": 2.32}, {"between": "In4 and In5", "length_Å": 3.31, "saddle_above_the_lowest_form_eV": 2.34}, {"between": "In3 and In4", "length_Å": 3.82, "saddle_above_the_lowest_form_eV": 2.38}, {"between": "In4 and In5", "length_Å": 3.84, "saddle_above_the_lowest_form_eV": 2.38}, {"between": "In1 and In4", "length_Å": 3.32, "saddle_above_the_lowest_form_eV": 2.49}, {"between": "In4 and In2", "length_Å": 3.83, "saddle_above_the_lowest_form_eV": 2.5}, {"between": "In4 and In5", "length_Å": 3.81, "saddle_above_the_lowest_form_eV": 2.55}, {"between": "In4 and In5", "length_Å": 3.35, "saddle_above_the_lowest_form_eV": 2.56}, {"between": "In4 and In2", "length_Å": 3.36, "saddle_above_the_lowest_form_eV": 2.64}, {"between": "In3 and In5", "length_Å": 3.92, "saddle_above_the_lowest_form_eV": 2.81}], "energy_above_the_lowest_form_eV": {"In1": 0.0, "In3": 0.43, "In4": 0.51, "In5": 0.52, "In2": 0.59}, "neighbours_of_the_moving_ion": {"at_the_limiting_saddle": "3 O at 1.96 to 2.09 Å", "nearest_other_atom_there": "O at 2.52 Å", "nearest_O_there_had_they_not_moved": "1.61 to 2.18 Å", "nearest_O_when_it_is_on_its_lattice_site": "6 at 2.14 to 2.21 Å"}, "by_the_learned_potential_alone": {"barrier_by_its_own_sites_alone_without_size_correction_eV": null, "energies_along_the_limiting_hop_without_size_correction_eV": [0.0, 0.59, 1.63, 1.96, 1.75, 1.71, 1.47, 0.59, 0.04], "limiting_hop_bows_by_Å": 0.6}}, "ground_state": {"method": "r²SCAN", "program": "dft", "energy_above_hull_meV_per_atom": 19, "magnetic_order": "none"}, "notes_on_the_results": {"notes": ["Only hops between In's own sites were tried, and the limiting one is 3.85 Å long, while Ga has like sites 3.26 Å from them. A path by way of those is probably lower, so this needn't be In's real barrier. In three zinc-blende alloys, an ion's barrier by such long hops was 1.7 to 2.3 times that by short ones, at a composition where it had most of the sites.", "As the potential relaxes it in this supercell, without DFT, the vacancy is lowest at In1. It is 0.04 eV higher at In3, 0.11 eV higher at In4, 0.12 eV higher at In5 and 0.20 eV higher at In2.", "The barrier isn't corrected for the strain between the defect and its periodic copies, which is often worth 0.1 eV. The potential's correction, from a cell of 320 atoms (17.4 Å), wasn't applied, since the potential misses r²SCAN's energy for a form or saddle here by over 0.2 eV. By a sum over point charges, the charge's interaction with its copies makes the barrier too high by about 1.5 eV divided by the static permittivity, which wasn't calculated.", "On the potential's vacancy and saddle, r²SCAN found forces of 0.34 eV/Å (rms). Relaxing them in r²SCAN moved atoms by up to 0.07 Å. That took 2 steps for the vacancy and 2 steps for the saddle.", "Of 18 candidate hops, the potential has a finished band for each. With no correction for the cell's size, it has the limiting hop's top at 1.96 eV. The lowest hops that this calculation left to the potential are one from In1 to In5, of 3.36 Å, with its top at 2.38 eV; one from In1 to In2, of 3.35 Å in the bc plane, at 2.42 eV; one from In5 to In2, of 3.39 Å, at 2.60 eV.", "Joining hops into one network in all three directions takes 2.19 eV, by a calculation that rests partly on structures which only the potential relaxed. The 2.19 eV is by In's own sites alone, and a path by way of Ga's is probably lower.", "The potential's own barrier has no value, since the vacancy's forms shift against each other by 0.26 eV between supercells of 80 and 320 atoms. Taken as they stand, its energies give 1.96 eV in this supercell."]}, "run_times": {"this_property": ["The learned potential PET-MAD, relaxations and nudged elastic bands for a vacancy's hops, then single points of the smaller cell in PET-OMat (79 atoms, at least 18 paths, minima and saddles relaxed again with 319 atoms): 23 min on 16 vCPUs (AMD EPYC).", "The learned potential PET-MAD, finite-difference Hessian to precondition DFT's steps, 20 runs (79 atoms): 60 s to 1.9 min each on 4 vCPUs (AMD EPYC), summing to 26 min.", "r²SCAN single point, 83 runs (79 atoms, 1 k-point, charged cell): 13 to 30 s each on 4 vCPUs (AMD EPYC), summing to 33 min.", "Together these used 10 vCPU-hours."]}}